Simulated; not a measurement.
{"formula": "HfNbMn2", "space_group": "P4/mmm", "property": "relaxed structure and formation energy", "method": {"name": "r²SCAN", "program": "dft", "known_error": "On magnetic metals in our tests, it missed measured formation enthalpies by 0.08 eV per atom and volumes by 2% on average. Its competing phases and elements may have used any of our builds. Put on one zero, their energies agreed within 0.13 meV per atom in nine of ten, but about one magnetic run in fifty ended in another state."}, "notes": ["A learned potential took the relaxation's first steps, and DFT finished it. No distortion of lower symmetry was looked for, except any that an order of spins or orbitals brings, so the crystal may be unstable against one.", "The values with spin–orbit coupling rest on a further run, with no atom moved and the spins started along c. All the others leave it out.", "The hull is built from a list of measured and predicted phases of these elements, in the same method. Most of those were relaxed by a learned potential and then loosely by DFT, which in a few left the potential's cell as it was.", "In our tests the cohesive energies of 22 transition metals missed by 0.4 eV per atom on average, and a compound carries its elements' errors in proportion.", "The states at the Fermi level are averaged over about 0.1 eV.", "The formation energy is relative to hcp Hf, bcc Nb and antiferromagnetic δ-Mn (lower in r²SCAN than its usual form).", "r²SCAN can give a metal moments that are too large, or that the real one lacks, and can choose the wrong order.", "r²SCAN's large moments on Mn made several metals' volumes over 5% too large in our tests."], "caution": "Some of these results are doubtful; see the notes after them.", "structure": {"cell": {"a": 4.161, "c": 3.932}, "sites": [["Hf", "1a", 0, 0, 0], ["Nb", "1c", 0.5, 0.5, 0], ["Mn", "2e", 0, 0.5, 0.5]], "relaxed_in": "r²SCAN", "before_relaxation": {"source": "a calculated one from the Alexandria database", "space_group": "P4/mmm", "cell": {"a": 4.398, "c": 3.114}, "sites": [["Hf", "1a", 0, 0, 0], ["Nb", "1c", 0.5, 0.5, 0], ["Mn", "2e", 0, 0.5, 0.5]]}}, "values": {"formation_energy_eV_per_atom": -0.015, "energy_above_hull_meV_per_atom": 129, "cohesive_energy_eV_per_atom": 4.83, "band_gap_eV": 0.0, "states_at_fermi_level_per_eV_per_atom": 0.52, "unenhanced_sommerfeld_coefficient_mJ_per_K2_per_mol_of_atoms": 1.22, "density_g_per_cm3": 9.3, "volume_Å3_per_atom": 17.02, "magnetic_order": "antiferromagnetic", "kind_of_order_is_decided_in_this_method": true, "net_moment_μB_per_formula_unit": 0.0, "formation_energy_with_spin_orbit_eV_per_atom": -0.018, "band_gap_with_spin_orbit_eV": 0.0, "states_at_fermi_level_with_spin_orbit_per_eV_per_atom": 0.52, "dimensions_of_bonding": 3, "is_polar": false, "nearest_neighbours_Å": {"Hf–Mn": 2.86, "Nb–Mn": 2.86}, "neighbours": {"Hf": "8 Mn at 2.86 Å and 4 Nb at 2.94 Å [cuboctahedron]", "Nb": "8 Mn at 2.86 Å and 4 Hf at 2.94 Å [cuboctahedron]", "Mn": "4 Hf at 2.86 Å, 4 Nb at 2.86 Å and 4 Mn at 2.94 Å [cuboctahedron]"}, "shortest_distances_of_other_pairs_Å": {"Hf–Hf": 3.93, "Nb–Nb": 3.93}, "lowest_mixture_of_other_formulas": [{"formula": "HfMn2", "space_group": "P6_3/mmc", "share_of_atoms": 0.75, "formation_energy_eV_per_atom": -0.192, "structure_is_from": "the Materials Project"}, {"formula": "Nb", "share_of_atoms": 0.25}], "energy_above_that_mixture_meV_per_atom": 129}, "notes_on_the_results": {"notes": ["The crystal's relaxation moved far from the starting structure.", "Another structure of this formula, one built by analogy with a form of HfNbTc₂, in space group I4/mmm, lies 4 meV per atom below the crystal, which counts as a tie, and has nearly the same volume."]}, "run_times": {"relaxation_and_ground_state": ["The learned potential PET-OMat, first guess at the structure, which DFT may not use (4 atoms): 12 s on 4 vCPUs (AMD EPYC).", "r²SCAN single point, 7 runs (4 atoms, spin-polarised): from 25 s (640 k-points, light settings) to 2.3 min (784 k-points, light settings) on 4 vCPUs (Intel Xeon), summing to 6.2 min.", "r²SCAN single point, 2 runs (8 atoms, spin-polarised, light settings): 54 s (8×8×8 k-mesh) and 5.2 min (400 k-points) on 16 vCPUs (Intel Xeon).", "r²SCAN relaxation, 2 runs (4 atoms, spin-polarised): 23 s (576 k-points, 5 steps) and 31 s (588 k-points, 6 steps) on 4 vCPUs (Intel Xeon).", "r²SCAN relaxation, 6 runs: from 12 s (4 atoms, 3,388 k-points, 6 steps) to 40 s (4 atoms, 3,388 k-points, spin-polarised, 5 steps) on 16 vCPUs (Intel Xeon), summing to 2.4 min.", "r²SCAN single point, 27 runs: from 8 s (4 atoms, 784 k-points, light settings) to 63 s (8 atoms, 448 k-points, spin-polarised, light settings) on 4 vCPUs (Intel Xeon), summing to 11 min.", "r²SCAN single point (8 atoms, 7×7×7 k-mesh, spin-polarised, light settings): 18 s on 16 vCPUs (Intel Xeon).", "r²SCAN single point with band energies (8 atoms, 648 k-points, bands at 165 k-points, spin-polarised): 30 s on 16 vCPUs (Intel Xeon).", "r²SCAN single point with density of states (8 atoms, 128 k-points, 1,024-point k-mesh for the density of states, spin-polarised): 14 s on 16 vCPUs (Intel Xeon).", "r²SCAN+SOC single point with density of states (8 atoms, 128 k-points, 1,024-point k-mesh for the density of states): 48 s on 16 vCPUs (Intel Xeon).", "Together these used 4.0 vCPU-hours."]}}